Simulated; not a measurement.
{"formula": "Zr3Zn3Al2", "space_group": "Cmcm", "property": "optical response and colour of a metal", "method": {"name": "r²SCAN", "program": "dft", "known_error": "In our tests on 21 metals, its reflectance near 633 nm missed the measured one by 4 percentage points in the median, but by 19 to 28 in copper, TiN and AuAl₂, and in an earlier test by 38 in VN."}, "notes": ["The spectrum is that of independent particles, without local fields or spin–orbit coupling. The free electrons' damping isn't calculated, but taken as 0.1 eV. The transitions between bands are smeared by 0.1 eV, and their lifetimes, which would smooth peaks and dips, are left out.", "A reflectance is a flat surface's at normal incidence, and the colour is that of its mirror reflection in daylight. They and ε are means over polarisations. The film is free-standing and has that mean ε, and the sunlight is AM1.5G. The sphere is far smaller than the wavelength, and a value for a range is a mean over photon energy.", "The lowest plasmon is taken as the first energy at which ε₁ rises through zero with an ε₂ under 2, or under 5 if that zero is sharp. The strongest peak of energy loss can lie far higher. Over 8 eV ε₁ often grazes zero, so the plasmon can be many eV wide, and another zero could have counted. Its energy hasn't been tested against measurement."], "values": {"unscreened_plasma_energy_of_free_electrons_eV": 2.4, "least_unscreened_plasma_energy_over_polarisations_eV": 2.11, "polarisation_of_plasmon_and_onset": "along a", "lowest_plasmon_eV": 15.23, "interband_onset_eV": null, "reflectance_percent": {"450 nm": 41, "550 nm": 47, "633 nm": 53, "650 nm": 55}, "permittivity_at_633_nm": {"ε1": -2.1, "ε2": 16}, "interband_ε2": {"0.5 eV": 79, "0.75 eV": 43, "1 eV": 36, "1.25 eV": 33, "1.5 eV": 25, "2 eV": 15, "3 eV": 12, "5 eV": 12}, "plasmonic_quality_−ε1/ε2_at_633_nm": 0.13, "colour_CIELAB": {"L*": 75, "a*": 2, "b*": 7, "C*": 7}, "sunlight_absorbed_by_an_opaque_piece_percent": 45, "daylight_through_a_10_nm_film_percent": 31, "width_of_hyperbolic_range_eV": 0.0, "absorption_of_a_small_sphere_in_water_um2_per_um3": {"400 to 700 nm": 17, "700 to 1350 nm": 5.1}, "mean_interband_ε2_from_800_to_2500_nm": 40}, "structure": {"cell": {"a": 4.064, "b": 10.345, "c": 13.627}, "sites": [["Zr", "4c", 0, 0.1445, 0.25], ["Zr", "8f", 0, 0.4304, 0.121], ["Zn", "4c", 0, 0.8563, 0.25], ["Zn", "8f", 0, 0.1049, 0.0401], ["Al", "8f", 0, 0.283, 0.596]], "relaxed_in": "r²SCAN", "starting_structure": "a calculated one from the Alexandria database"}, "ground_state": {"method": "r²SCAN", "program": "dft", "energy_above_hull_meV_per_atom": 52, "magnetic_order": "none"}, "notes_on_the_results": {"notes": ["The free electrons' plasma energy is 2.40 eV (2.5 along a, 2.1 along b and 2.5 along c). The plasmon is given for light polarised along a, where the crystal conducts best. That polarisation's ε₁ first rises through zero at 0.58 eV, but with an ε₂ of 35 that is too damped to count as a plasmon. The lowest zero that is sharp, or has little loss, is the plasmon at 15.23 eV.", "For light polarised along a, the ε₂ of the transitions between bands is already over 1 at 0.3 eV, the lowest energy that is looked at, so no onset is given. A clear window, in which it stays under 1 just above the plasmon, is looked for only where the plasmon lies under 5 eV.", "The absorption of a small sphere of it in water has no strong, clear peak between 0.5 and 5 eV, but rises to 41 μm² per μm³ by 5 eV. The sphere's plasmon needs ε₁ near −3.5 and a small ε₂.", "From 0.3 eV, the lowest energy that is looked at, to 1.70 eV, ε₁ is negative for one polarisation and positive for another, and that is the widest of several such stretches. But to count as hyperbolic it has to be larger in size than ε₂ in both, and no such range is 0.05 eV wide. Within that stretch it comes nearest at 0.76 eV, where ε is 15 + 32i along a, 9.1 + 44i along b and −36 + 54i along c."]}, "run_times": {"this_property": ["r²SCAN single point with independent-particle optics (16 atoms, 288 k-points, 144-point k-mesh for the optics, 194 bands, k·p interpolation between the k-points): 51 s on 16 vCPUs (AMD EPYC)."]}}